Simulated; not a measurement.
{"formula": "MgPdAl", "space_group": "Pbcm", "property": "optical response and colour of a metal", "method": {"name": "r²SCAN", "program": "dft", "known_error": "In our tests on 21 metals, its reflectance near 633 nm missed the measured one by 4 percentage points in the median, but by 19 to 28 in copper, TiN and AuAl₂, and in an earlier test by 38 in VN."}, "notes": ["The spectrum is that of independent particles, without local fields or spin–orbit coupling. The free electrons' damping isn't calculated, but taken as 0.1 eV. The transitions between bands are smeared by 0.1 eV, and their lifetimes, which would smooth peaks and dips, are left out.", "A reflectance is a flat surface's at normal incidence, and the colour is that of its mirror reflection in daylight. They and ε are means over polarisations. The film is free-standing and has that mean ε, and the sunlight is AM1.5G. The sphere is far smaller than the wavelength, and a value for a range is a mean over photon energy.", "The lowest plasmon is taken as the first energy at which ε₁ rises through zero with an ε₂ under 2, or under 5 if that zero is sharp. The strongest peak of energy loss can lie far higher. Over 8 eV ε₁ often grazes zero, so the plasmon can be many eV wide, and another zero could have counted. Its energy hasn't been tested against measurement."], "structure": {"cell": {"a": 5.184, "b": 7.497, "c": 5.28}, "sites": [["Mg", "4d", 0.1447, 0.1015, 0.25], ["Pd", "4d", 0.3524, 0.463, 0.25], ["Al", "4c", 0.643, 0.25, 0]], "relaxed_in": "r²SCAN", "starting_structure": "a guess, made by putting other elements into another crystal's structure, and relaxing or resizing it with learned potentials"}, "values": {"unscreened_plasma_energy_of_free_electrons_eV": 5.02, "least_unscreened_plasma_energy_over_polarisations_eV": 3.77, "polarisation_of_plasmon_and_onset": "along c", "lowest_plasmon_eV": 15.6, "interband_onset_eV": null, "reflectance_percent": {"450 nm": 58, "550 nm": 61, "633 nm": 65, "650 nm": 66}, "permittivity_at_633_nm": {"ε1": -10, "ε2": 16}, "interband_ε2": {"0.5 eV": 81, "0.75 eV": 61, "1 eV": 46, "1.25 eV": 28, "1.5 eV": 22, "2 eV": 16, "3 eV": 10, "5 eV": 5.3}, "plasmonic_quality_−ε1/ε2_at_633_nm": 0.62, "colour_CIELAB": {"L*": 83, "a*": 2, "b*": 3, "C*": 3}, "sunlight_absorbed_by_an_opaque_piece_percent": 31, "daylight_through_a_10_nm_film_percent": 28, "width_of_hyperbolic_range_eV": 0.0, "absorption_of_a_small_sphere_in_water_um2_per_um3": {"400 to 700 nm": 19, "700 to 1350 nm": 4.1}, "mean_interband_ε2_from_800_to_2500_nm": 45}, "ground_state": {"method": "r²SCAN", "program": "dft", "energy_above_hull_meV_per_atom": 40, "magnetic_order": "none"}, "notes_on_the_results": {"notes": ["The free electrons' plasma energy is 5.02 eV (3.8 along a, 5.5 along b and 5.6 along c). The plasmon is given for light polarised along c, where the crystal conducts best. With the transitions between bands, the lowest plasmon lies at 15.60 eV, where that polarisation's ε₁ rises through zero and ε₂, with the free electrons' part, is 0.79.", "For light polarised along c, the ε₂ of the transitions between bands is already over 1 at 0.3 eV, the lowest energy that is looked at, so no onset is given. A clear window, in which it stays under 1 just above the plasmon, is looked for only where the plasmon lies under 5 eV.", "At 633 nm, depending on the polarisation, it reflects 63% along a, 68% along b and 63% along c, a contrast of 5 points.", "The absorption of a small sphere of it in water has no strong, clear peak between 0.5 and 5 eV, but rises to 96 μm² per μm³ by 5 eV. The sphere's plasmon needs ε₁ near −3.5 and a small ε₂.", "From 0.59 eV to 0.80 eV, ε₁ is negative for one polarisation and positive for another. But to count as hyperbolic it has to be larger in size than ε₂ in both, and no such range is 0.05 eV wide. Within that stretch it comes nearest at 0.68 eV, where ε is 11 + 64i along a, −65 + 84i along b and −74 + 68i along c.", "The remaining notes are on the crystal's structure and ground state.", "Another structure of this formula, one from Alexandria in space group Imma, lies 21 meV per atom below the crystal."]}, "run_times": {"this_property": ["r²SCAN single point with independent-particle optics (12 atoms, 294 k-points, 147-point k-mesh for the optics, 145 bands, k·p interpolation between the k-points): 2.3 min on 4 vCPUs (Intel Xeon)."]}}